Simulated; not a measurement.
{"series": "Core levels after adsorption of EtSH on amorphous HfO₂", "what_changes": "how the surface is ended", "about": "These values are gathered from the members' own records, and the series may have further members that aren't given here. A pair of members is compared in the methods that have both. The methods disagree on it if two put it in opposite orders, each by more than any stated margin, and it's otherwise too close to tell if one is within that margin. Signs are counted likewise. A percentage is null where the mean size is within the margin. Agreement between methods doesn't show that they're right.", "quantities": [{"quantity": "S 2p3/2 binding energy from the clean face's vacuum level, in eV", "methods_and_checks": ["Plane-wave PAW DFT in VASP 6.6.1, as the difference of total energies with and without a core hole, corrected on a surface for the hole's periodic images. Each functional takes the same structure, which r²SCAN+rVV10 in our DFT code relaxed, mostly from a learned potential's proposal. Each element's binding energies are tied to one measured line, so the functionals' agreement on their size shows little, and it's their changes between members that test them. The runs have a frozen core, and on our test molecules r²SCAN's 2p shifts of Al, Si, P and S were on average 6 to 7% larger than all-electron PySCF's, by up to 0.6 eV, and some metals' were off by as large a share or more. A small shift whose initial- and final-state parts nearly cancel can be off by a larger one. A member with unlike atoms of an element gives the sort that its note names. Unless the quantity names an element, that atom can be of another element from one member to the next, as the one that binds comes first. Outside metals each face has its own zero, its vacuum level, so a change of binding energy between faces includes that of their potentials, and spectra wouldn't show it as it stands. Members can differ in their site and coverage, and their own records have the known errors."], "members": [{"member": "amorphous HfO₂ with 6.7 F per nm²", "note": "2p3/2 of S in EtSH, bonded to H and C, and to Hf of the surface; its sort is unchecked against measurements", "r²SCAN": 169.6, "HSE06": 169.66, "PBEsol": 169.59}, {"member": "amorphous HfO₂ with 6.7 OH per nm²", "note": "2p3/2 of S in EtSH, bonded to H and C, and to Hf of the surface; its sort is unchecked against measurements", "r²SCAN": 168.31, "HSE06": 168.37, "PBEsol": 168.25}], "agreement": {"margin": 0.1, "all methods": {"on_each_member's_sign": {"agree": 2, "disagree": 0}, "on_each_pair's_order": {"agree": 1, "disagree": 0}}, "HSE06 against r²SCAN": {"on_each_member's_sign": {"agree": 2, "disagree": 0}, "on_each_pair's_order": {"agree": 1, "disagree": 0}, "mean_difference": 0.06, "mean_absolute_difference_as_percent_of_the_mean_size": 0.0, "mean_absolute_difference_in_changes_between_members_as_percent_of_their_mean_size": 0.0}, "PBEsol against r²SCAN": {"on_each_member's_sign": {"agree": 2, "disagree": 0}, "on_each_pair's_order": {"agree": 1, "disagree": 0}, "mean_difference": -0.035, "mean_absolute_difference_as_percent_of_the_mean_size": 0.0, "mean_absolute_difference_in_changes_between_members_as_percent_of_their_mean_size": 3.9}}}, {"quantity": "shift from free EtSH's S bonded to H and C, in eV", "methods_and_checks": ["Plane-wave PAW DFT in VASP 6.6.1, as the difference of total energies with and without a core hole, corrected on a surface for the hole's periodic images. Each functional takes the same structure, which r²SCAN+rVV10 in our DFT code relaxed, mostly from a learned potential's proposal. Each element's binding energies are tied to one measured line, so the functionals' agreement on their size shows little, and it's their changes between members that test them. The runs have a frozen core, and on our test molecules r²SCAN's 2p shifts of Al, Si, P and S were on average 6 to 7% larger than all-electron PySCF's, by up to 0.6 eV, and some metals' were off by as large a share or more. A small shift whose initial- and final-state parts nearly cancel can be off by a larger one. A member with unlike atoms of an element gives the sort that its note names. Unless the quantity names an element, that atom can be of another element from one member to the next, as the one that binds comes first. Outside metals each face has its own zero, its vacuum level, so a change of binding energy between faces includes that of their potentials, and spectra wouldn't show it as it stands. Members can differ in their site and coverage, and their own records have the known errors."], "members": [{"member": "amorphous HfO₂ with 6.7 F per nm²", "note": "2p3/2 of S in EtSH, bonded to H and C, and to Hf of the surface; counted from free EtSH's S bonded to H and C; its sort is unchecked against measurements", "r²SCAN": 0.43, "HSE06": 0.47, "PBEsol": 0.37}, {"member": "amorphous HfO₂ with 6.7 OH per nm²", "note": "2p3/2 of S in EtSH, bonded to H and C, and to Hf of the surface; counted from free EtSH's S bonded to H and C; its sort is unchecked against measurements", "r²SCAN": -0.86, "HSE06": -0.82, "PBEsol": -0.97}], "agreement": {"margin": 0.1, "all methods": {"on_each_member's_sign": {"agree": 2, "disagree": 0}, "on_each_pair's_order": {"agree": 1, "disagree": 0}}, "HSE06 against r²SCAN": {"on_each_member's_sign": {"agree": 2, "disagree": 0}, "on_each_pair's_order": {"agree": 1, "disagree": 0}, "mean_difference": 0.04, "mean_absolute_difference_as_percent_of_the_mean_size": 6.2, "mean_absolute_difference_in_changes_between_members_as_percent_of_their_mean_size": 0.0}, "PBEsol against r²SCAN": {"on_each_member's_sign": {"agree": 2, "disagree": 0}, "on_each_pair's_order": {"agree": 1, "disagree": 0}, "mean_difference": -0.085, "mean_absolute_difference_as_percent_of_the_mean_size": 13.2, "mean_absolute_difference_in_changes_between_members_as_percent_of_their_mean_size": 3.9}}}, {"quantity": "C 1s binding energy from the clean face's vacuum level, in eV", "methods_and_checks": ["Plane-wave PAW DFT in VASP 6.6.1, as the difference of total energies with and without a core hole, corrected on a surface for the hole's periodic images. Each functional takes the same structure, which r²SCAN+rVV10 in our DFT code relaxed, mostly from a learned potential's proposal. Each element's binding energies are tied to one measured line, so the functionals' agreement on their size shows little, and it's their changes between members that test them. The runs have a frozen core, and on our test molecules r²SCAN's 2p shifts of Al, Si, P and S were on average 6 to 7% larger than all-electron PySCF's, by up to 0.6 eV, and some metals' were off by as large a share or more. A small shift whose initial- and final-state parts nearly cancel can be off by a larger one. A member with unlike atoms of an element gives the sort that its note names. Unless the quantity names an element, that atom can be of another element from one member to the next, as the one that binds comes first. Outside metals each face has its own zero, its vacuum level, so a change of binding energy between faces includes that of their potentials, and spectra wouldn't show it as it stands. Members can differ in their site and coverage, and their own records have the known errors."], "members": [{"member": "amorphous HfO₂ with 6.7 F per nm²", "note": "1s of C in EtSH, bonded to 2 H, C and S; its sort is unchecked against measurements", "r²SCAN": 291.48, "HSE06": 291.53, "PBEsol": 291.46}, {"member": "amorphous HfO₂ with 6.7 OH per nm²", "note": "1s of C in EtSH, bonded to 2 H, C and S; its sort is unchecked against measurements", "r²SCAN": 290.41, "HSE06": 290.47, "PBEsol": 290.33}], "agreement": {"margin": 0.1, "all methods": {"on_each_member's_sign": {"agree": 2, "disagree": 0}, "on_each_pair's_order": {"agree": 1, "disagree": 0}}, "HSE06 against r²SCAN": {"on_each_member's_sign": {"agree": 2, "disagree": 0}, "on_each_pair's_order": {"agree": 1, "disagree": 0}, "mean_difference": 0.055, "mean_absolute_difference_as_percent_of_the_mean_size": 0.0, "mean_absolute_difference_in_changes_between_members_as_percent_of_their_mean_size": 0.9}, "PBEsol against r²SCAN": {"on_each_member's_sign": {"agree": 2, "disagree": 0}, "on_each_pair's_order": {"agree": 1, "disagree": 0}, "mean_difference": -0.05, "mean_absolute_difference_as_percent_of_the_mean_size": 0.0, "mean_absolute_difference_in_changes_between_members_as_percent_of_their_mean_size": 5.6}}}, {"quantity": "shift from free EtSH's C bonded to 2 H, C and S, in eV", "methods_and_checks": ["Plane-wave PAW DFT in VASP 6.6.1, as the difference of total energies with and without a core hole, corrected on a surface for the hole's periodic images. Each functional takes the same structure, which r²SCAN+rVV10 in our DFT code relaxed, mostly from a learned potential's proposal. Each element's binding energies are tied to one measured line, so the functionals' agreement on their size shows little, and it's their changes between members that test them. The runs have a frozen core, and on our test molecules r²SCAN's 2p shifts of Al, Si, P and S were on average 6 to 7% larger than all-electron PySCF's, by up to 0.6 eV, and some metals' were off by as large a share or more. A small shift whose initial- and final-state parts nearly cancel can be off by a larger one. A member with unlike atoms of an element gives the sort that its note names. Unless the quantity names an element, that atom can be of another element from one member to the next, as the one that binds comes first. Outside metals each face has its own zero, its vacuum level, so a change of binding energy between faces includes that of their potentials, and spectra wouldn't show it as it stands. Members can differ in their site and coverage, and their own records have the known errors."], "members": [{"member": "amorphous HfO₂ with 6.7 F per nm²", "note": "1s of C in EtSH, bonded to 2 H, C and S; counted from free EtSH's C bonded to 2 H, C and S; its sort is unchecked against measurements", "r²SCAN": -0.06, "HSE06": -0.03, "PBEsol": -0.13}, {"member": "amorphous HfO₂ with 6.7 OH per nm²", "note": "1s of C in EtSH, bonded to 2 H, C and S; counted from free EtSH's C bonded to 2 H, C and S; its sort is unchecked against measurements", "r²SCAN": -1.13, "HSE06": -1.08, "PBEsol": -1.25}], "agreement": {"margin": 0.1, "all methods": {"on_each_member's_sign": {"agree": 1, "disagree": 0, "too_close_to_tell": 1}, "on_each_pair's_order": {"agree": 1, "disagree": 0}}, "HSE06 against r²SCAN": {"on_each_member's_sign": {"agree": 1, "disagree": 0, "too_close_to_tell": 1}, "on_each_pair's_order": {"agree": 1, "disagree": 0}, "mean_difference": 0.04, "mean_absolute_difference_as_percent_of_the_mean_size": 6.7, "mean_absolute_difference_in_changes_between_members_as_percent_of_their_mean_size": 1.9}, "PBEsol against r²SCAN": {"on_each_member's_sign": {"agree": 1, "disagree": 0, "too_close_to_tell": 1}, "on_each_pair's_order": {"agree": 1, "disagree": 0}, "mean_difference": -0.095, "mean_absolute_difference_as_percent_of_the_mean_size": 16.0, "mean_absolute_difference_in_changes_between_members_as_percent_of_their_mean_size": 4.7}}}, {"quantity": "shift from free EtSH's C bonded to 3 H and C, in eV", "methods_and_checks": ["Plane-wave PAW DFT in VASP 6.6.1, as the difference of total energies with and without a core hole, corrected on a surface for the hole's periodic images. Each functional takes the same structure, which r²SCAN+rVV10 in our DFT code relaxed, mostly from a learned potential's proposal. Each element's binding energies are tied to one measured line, so the functionals' agreement on their size shows little, and it's their changes between members that test them. The runs have a frozen core, and on our test molecules r²SCAN's 2p shifts of Al, Si, P and S were on average 6 to 7% larger than all-electron PySCF's, by up to 0.6 eV, and some metals' were off by as large a share or more. A small shift whose initial- and final-state parts nearly cancel can be off by a larger one. A member with unlike atoms of an element gives the sort that its note names. Unless the quantity names an element, that atom can be of another element from one member to the next, as the one that binds comes first. Outside metals each face has its own zero, its vacuum level, so a change of binding energy between faces includes that of their potentials, and spectra wouldn't show it as it stands. Members can differ in their site and coverage, and their own records have the known errors."], "members": [{"member": "amorphous HfO₂ with 6.7 F per nm²", "note": "1s of C in EtSH, bonded to 3 H and C; counted from free EtSH's C bonded to 3 H and C; its sort is unchecked against measurements", "r²SCAN": -0.29, "HSE06": -0.27, "PBEsol": -0.33}, {"member": "amorphous HfO₂ with 6.7 OH per nm²", "note": "1s of C in EtSH, bonded to 3 H and C; counted from free EtSH's C bonded to 3 H and C; its sort is unchecked against measurements", "r²SCAN": -1.17, "HSE06": -1.15, "PBEsol": -1.26}], "agreement": {"margin": 0.1, "all methods": {"on_each_member's_sign": {"agree": 2, "disagree": 0}, "on_each_pair's_order": {"agree": 1, "disagree": 0}}, "HSE06 against r²SCAN": {"on_each_member's_sign": {"agree": 2, "disagree": 0}, "on_each_pair's_order": {"agree": 1, "disagree": 0}, "mean_difference": 0.02, "mean_absolute_difference_as_percent_of_the_mean_size": 2.7, "mean_absolute_difference_in_changes_between_members_as_percent_of_their_mean_size": 0.0}, "PBEsol against r²SCAN": {"on_each_member's_sign": {"agree": 2, "disagree": 0}, "on_each_pair's_order": {"agree": 1, "disagree": 0}, "mean_difference": -0.065, "mean_absolute_difference_as_percent_of_the_mean_size": 8.9, "mean_absolute_difference_in_changes_between_members_as_percent_of_their_mean_size": 5.7}}}, {"quantity": "shift from the substrate's own line, of a surface atom that the species has changed, in eV", "methods_and_checks": ["Plane-wave PAW DFT in VASP 6.6.1, as the difference of total energies with and without a core hole, corrected on a surface for the hole's periodic images. Each functional takes the same structure, which r²SCAN+rVV10 in our DFT code relaxed, mostly from a learned potential's proposal. Each element's binding energies are tied to one measured line, so the functionals' agreement on their size shows little, and it's their changes between members that test them. The runs have a frozen core, and on our test molecules r²SCAN's 2p shifts of Al, Si, P and S were on average 6 to 7% larger than all-electron PySCF's, by up to 0.6 eV, and some metals' were off by as large a share or more. A small shift whose initial- and final-state parts nearly cancel can be off by a larger one. A member with unlike atoms of an element gives the sort that its note names. Unless the quantity names an element, that atom can be of another element from one member to the next, as the one that binds comes first. Outside metals each face has its own zero, its vacuum level, so a change of binding energy between faces includes that of their potentials, and spectra wouldn't show it as it stands. Members can differ in their site and coverage, and their own records have the known errors."], "members": [{"member": "amorphous HfO₂ with 6.7 F per nm²", "note": "4f7/2 of surface Hf bonded to 3 O and 3 F, and to S of the species; its sort is unchecked against measurements", "r²SCAN": 0.62, "HSE06": 0.65, "PBEsol": 0.58}, {"member": "amorphous HfO₂ with 6.7 OH per nm²", "note": "4f7/2 of surface Hf bonded to 6 O, and to S of the species; its sort is unchecked against measurements", "r²SCAN": 0.21, "HSE06": 0.23, "PBEsol": 0.19}], "agreement": {"margin": 0.1, "all methods": {"on_each_member's_sign": {"agree": 2, "disagree": 0}, "on_each_pair's_order": {"agree": 1, "disagree": 0}}, "HSE06 against r²SCAN": {"on_each_member's_sign": {"agree": 2, "disagree": 0}, "on_each_pair's_order": {"agree": 1, "disagree": 0}, "mean_difference": 0.025, "mean_absolute_difference_as_percent_of_the_mean_size": 6.0, "mean_absolute_difference_in_changes_between_members_as_percent_of_their_mean_size": 2.4}, "PBEsol against r²SCAN": {"on_each_member's_sign": {"agree": 2, "disagree": 0}, "on_each_pair's_order": {"agree": 1, "disagree": 0}, "mean_difference": -0.03, "mean_absolute_difference_as_percent_of_the_mean_size": 7.2, "mean_absolute_difference_in_changes_between_members_as_percent_of_their_mean_size": 4.9}}}]}